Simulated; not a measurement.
{"formula": "KTlCdF4", "space_group": "I4mm", "property": "orbital make-up of the electronic states", "method": {"name": "r²SCAN, with Löwdin's projections of the states", "program": "our DFT code", "known_error": "In our tests on 61 crystals, our DFT code and VASP agreed within 0.05 eV on a centre and 1 point on a share nine times in ten, but another choice of orbitals often changes a share by 10 to 60% of itself, and typically moves a centre by 0.1 eV, or by 0.3 for an early metal's d and 0.7 for a metal's p."}, "notes": ["Our DFT code projects the states on free atoms' orbitals, made orthogonal by Löwdin's method, and our own script averages over energy, so counts and shares are approximate.", "A shell's centre is the mean energy of the middle 80% of its filled states, over all its element's atoms, and its marks are the means around their 10% and 90% points. Its count includes its share of the bonds, so a formally empty shell has one too.", "What a shell has below the lowest energy that is counted, as in the 2s bands of N, O and F, is left out, so its count can be short.", "In our tests against measurement (in arXiv:1505.05245 and arXiv:2007.11150), r²SCAN put the d states of Zn and Cd 1.6 to 3.2 eV too high.", "Energies are from the valence-band top, and states are counted down to −12 eV, or −17 for K 3p, Tl 6s and Cd 4d. A shell may have gaps between its marks, so its centre is a mean and needn't be a level. Weight in a distant band can pull a mark far out, and the centre too.", "The shares of the highest filled and the lowest empty state are means over any states that are degenerate with them. Those within 0.3 eV can differ, since a flatter band nearby can outweigh that state.", "The rest of the states lies in shells that aren't named, such as most elements' outer s, or in no orbital, as between the atoms. Most metals' empty p shells aren't projected on, so their neighbours' counts and shares take in part of that weight.", "These states are calculated without spin–orbit coupling, which would split Tl 6p.", "The remaining notes are on the crystal's structure and ground state.", "Without spin–orbit coupling, the gap in r²SCAN of a halide of Tl or Pb is typically about 10% too narrow.", "With spin–orbit coupling a gap in r²SCAN is usually too narrow, so it needn't be nearer the real one than the gap without."], "values": {"filled_shells": {"K 3p": {"electrons_per_atom": 6.0, "centre_eV": -11.04, "lower_mark_eV": -11.1, "upper_mark_eV": -11.0}, "Tl 6s": {"electrons_per_atom": 1.9, "centre_eV": -2.25, "lower_mark_eV": -4.2, "upper_mark_eV": -0.2}, "Tl 6p": {"electrons_per_atom": 0.4, "centre_eV": -2.43, "lower_mark_eV": -4.7, "upper_mark_eV": -1.2}, "Cd 4d": {"electrons_per_atom": 9.9, "centre_eV": -5.4, "lower_mark_eV": -6.2, "upper_mark_eV": -2.6}, "F 2p": {"electrons_per_atom": 5.7, "centre_eV": -2.15, "lower_mark_eV": -4.4, "upper_mark_eV": -1.1}}, "shares_within_0.3_eV_of_the_valence_band_top_percent": {"F 2p": 58, "Tl 6s": 33, "Cd 4d": 7, "Tl 6p": 1, "the rest": 1}, "shares_within_0.3_eV_of_the_conduction_band_bottom_percent": {"Tl 6p": 71, "F 2p": 9, "Tl 6s": 1, "the rest": 19}, "shares_of_the_highest_filled_state_percent": {"F 2p": 57, "Tl 6s": 35, "Cd 4d": 5, "Tl 6p": 1, "the rest": 1}, "shares_of_the_lowest_empty_state_percent": {"Tl 6p": 77, "F 2p": 9, "the rest": 13}}, "structure": {"cell": {"a": 4.374, "c": 13.468}, "sites": [["K", "2a", 0, 0, 0], ["Tl", "2a", 0, 0, 0.2929], ["Cd", "2a", 0, 0, 0.6429], ["F", "2a", 0, 0, 0.4759], ["F", "2a", 0, 0, 0.8072], ["F", "4b", 0, 0.5, 0.1308]], "relaxed_in": "r²SCAN", "starting_structure": "a calculated one from the Alexandria database"}, "ground_state": {"method": "r²SCAN", "program": "our DFT code", "energy_above_hull_meV_per_atom": 30, "magnetic_order": "none"}, "notes_on_the_results": {"notes": ["The highest energy at which K 3p holds most of the states is −10.96 eV, and the next band begins 1.85 eV above that."]}, "run_times": {"this_property": ["Our DFT code, r²SCAN single point with density of states (7 atoms, 6×6×6 k-mesh, 13×13×13 k-mesh for the density of states): 13 s on 16 vCPUs (Intel Xeon)."]}}